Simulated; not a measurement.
{"formula": "MoNi12Zn3", "space_group": "P4/mmm", "property": "Bader charges", "method": {"name": "r²SCAN, with Bader's analysis of the density", "program": "our DFT code", "known_error": "In our tests on over 100 crystals, our DFT code's and VASP's mean charges of an element differed by 0.01 e in the median, and by about 0.3 e at most, in perchlorates, where our DFT code's match a calculation with all the electrons."}, "notes": ["Sites are numbered by element in the order of the structure's list, and are given only where an element's atoms differ by 0.05 e or more.", "A Bader charge is not an oxidation state: in a salt it's usually smaller, and in an alloy it also counts how the atoms share the space.", "Our own script averages the atoms' charges, and gives any maximum of the density on a bond between two like atoms of a non-metal or metalloid to those atoms.", "Electrons between the atoms, as in an electride, count as an atom's unless the density has a maximum there.", "The remaining notes are on the crystal's structure and ground state.", "r²SCAN can give a metal moments that are too large, or that the real one lacks, and can choose the wrong order."], "caution": "The crystal's structure or ground state is in some doubt; see the notes after the results.", "values": {"mean_charges_e": {"Mo": 0.8, "Ni": -0.14, "Zn": 0.31}, "charges_of_unlike_sites_e": {"Ni1": -0.25, "Ni2": -0.11, "Ni3": -0.1, "Ni4": -0.19, "Ni5": -0.11}, "mean_basin_volumes_Å3": {"Mo": 12.5, "Ni": 11.2, "Zn": 10.5}}, "structure": {"cell": {"a": 3.552, "c": 14.129}, "sites": [["Mo", "1a", 0, 0, 0], ["Ni", "1c", 0.5, 0.5, 0], ["Ni", "1d", 0.5, 0.5, 0.5], ["Ni", "2h", 0.5, 0.5, 0.251], ["Ni", "4i", 0, 0.5, 0.1253], ["Ni", "4i", 0, 0.5, 0.3757], ["Zn", "1b", 0, 0, 0.5], ["Zn", "2g", 0, 0, 0.253]], "relaxed_in": "r²SCAN", "starting_structure": "a calculated one from the Alexandria database"}, "ground_state": {"method": "r²SCAN", "program": "our DFT code", "energy_above_hull_meV_per_atom": 12, "magnetic_order": "antiferromagnetic", "kind_of_order_is_decided_in_this_method": false}, "notes_on_the_results": {"notes": ["The remaining notes are on the crystal's structure and ground state.", "The magnetic order is undecided, since the lowest states are too close to rank with confidence."]}, "run_times": {"this_property": ["Our DFT code, r²SCAN single point with Bader charges (32 atoms, 676 k-points, spin-polarised): 3.7 min on 16 vCPUs (AMD EPYC)."]}}